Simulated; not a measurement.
{"formula": "Sc2PuS4", "space_group": "Cmcm", "property": "altermagnetism and spin splitting", "method": {"name": "r²SCAN", "program": "dft", "known_error": "Its classing of a given order agreed with a second analysis for all 137 antiferromagnets in our tests, so it is as sure as the calculated order and structure."}, "notes": ["The values leave out spin–orbit coupling.", "The remaining notes are on the crystal's structure and ground state.", "A partly filled 5f shell has several states in r²SCAN, and a calculation can end in one that is up to 0.1 eV per atom above the lowest, with another gap and another ranking of the magnetic orders. In our tests, r²SCAN's volumes for metals with moments on plutonium ran from 6% too small to 10% too large.", "The moments on plutonium are the spins alone, without the orbital moment, which opposes the spin and is usually as large or larger. The real moments on plutonium, and their order, may be quite different, and in many such metals they vanish. With five 5f electrons plutonium's real moment is about 1 μB at most, and with six it is zero, so a larger spin here doesn't mean a larger real moment.", "DFT can miss strong correlation in the 5f bands of plutonium, so the real states at the Fermi level may be quite different.", "r²SCAN can give a metal moments that are too large, or that the real one lacks, and can choose the wrong order."], "caution": "The crystal's structure or ground state is in some doubt; see the notes after the results.", "structure": {"cell": {"a": 3.748, "b": 12.258, "c": 12.649}, "sites": [["Sc", "8f", 0, 0.3681, 0.065], ["Pu", "4c", 0, 0.1167, 0.25], ["S", "4a", 0, 0, 0], ["S", "4c", 0, 0.4461, 0.25], ["S", "8f", 0, 0.2699, 0.6154]], "relaxed_in": "r²SCAN", "starting_structure": "a calculated one from the Alexandria database"}, "values": {"is_altermagnet": false, "largest_spin_moment_within_a_sphere_μB": 5.0}, "ground_state": {"method": "r²SCAN", "program": "dft", "energy_above_hull_meV_per_atom": 2, "magnetic_order": "antiferromagnetic"}, "notes_on_the_results": {"notes": ["In the calculated order, spins are parallel out to 6.41 Å, and opposed in half of the Pu–Pu pairs at 6.94 Å and in half at 7.36 Å. The real crystal's pattern can be another.", "It isn't an altermagnet, since a translation takes one spin's atoms to the other's, which makes the two spins' bands the same at every k-point. None of the orders that were searched is one.", "The remaining notes are on the crystal's structure and ground state.", "In its magnetic order, a distortion shifts atoms by up to 0.03 Å, which is averaged out in the structure that is given."]}}